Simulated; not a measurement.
{"formula": "CaZn3O4", "space_group": "Cm", "property": "band gap under pressure", "method": {"name": "r²SCAN, from cells of slightly less and more volume with the shape and atoms relaxed, at 0 K", "program": "dft", "known_error": "In our tests of r²SCAN on nine mostly stiff crystals without moments, the gap's dE/d ln V was on average 1.0 eV from the measured one and its dE/dP 7 meV per GPa, though a soft crystal's error per GPa can be many times that."}, "notes": ["The remaining notes are on the crystal's structure and ground state.", "The gap of an oxide of Zn, Cd, In or tetravalent Sn in r²SCAN is often half the real one."], "caution": "The crystal's structure or ground state is in some doubt; see the notes after the results.", "values": {"gap_slope_with_pressure_meV_per_GPa": 16.6, "gap_slope_with_log_volume_eV": -2.04, "least_direct_gap_slope_with_log_volume_eV": -2.04, "hydrostatic_bulk_modulus_GPa": 123}, "structure": {"cell": {"a": 12.103, "b": 3.374, "c": 5.784, "beta": 117.89}, "sites": [["Ca", "2a", 0, 0, 0], ["Zn", "2a", 0.2402, 0, 0.8913], ["Zn", "2a", 0.5006, 0, 0.4877], ["Zn", "2a", 0.7557, 0, 0.4133], ["O", "2a", 0.0552, 0, 0.6887], ["O", "2a", 0.3087, 0, 0.2922], ["O", "2a", 0.5742, 0, 0.2545], ["O", "2a", 0.7935, 0, 0.7895]], "relaxed_in": "r²SCAN", "starting_structure": "a calculated one from the Alexandria database"}, "ground_state": {"method": "r²SCAN", "program": "dft", "energy_above_hull_meV_per_atom": 100, "band_gap_eV": 1.82, "magnetic_order": "none"}, "notes_on_the_results": {"notes": ["With 2% less and more volume (steps of 0.02 in ln V), and the shape and atoms relaxed, the pressure changes by +2.55 and −2.35 GPa, which is a bulk modulus of 123 GPa. Each 1% of volume changes a by 0.39%, b by 0.28% and c by 0.40%, and the angles too.", "The r²SCAN gap changes by +39 meV when squeezed and by −43 meV when stretched, so dE/d ln V is −2.04 eV and dE/dP is 16.6 meV per GPa.", "The gap stays direct, so the least direct gap has nearly the same slope.", "The remaining notes are on the crystal's structure and ground state.", "Learned potentials relaxed some other structures of this formula and put them higher, and DFT didn't calculate them, so one may still be lower."]}, "run_times": {"this_property": ["r²SCAN relaxation in a fixed cell, 9 runs (8 atoms, 384 k-points): from 10 s (3 steps) to 19 s (4 steps) on 16 vCPUs (AMD EPYC), summing to 2.2 min.", "r²SCAN single point with band energies, 3 runs (8 atoms, 96 k-points, bands at 85 k-points): 16 s each on 4 vCPUs (AMD EPYC), summing to 48 s.", "Together these used 38 vCPU-minutes."]}}